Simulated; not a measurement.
{"formula": "Cu2HfSeS2", "space_group": "C2/m", "property": "effective masses", "method": {"name": "r²SCAN without spin–orbit coupling or phonons, as the bare bands' conductivity masses, averaged over each edge's carriers at 300 K", "program": "The DFT code and BoltzTraP2 26.3.1", "known_error": "In our tests against HSE06 with spin–orbit coupling, r²SCAN's mean masses were 8% off for the electrons of 12 semiconductors and 13% off for the holes of nine, which were mostly too light."}, "notes": ["A carrier's mass is the harmonic mean over directions.", "The distance to the next band is the least at one k-point, among the states within 0.1 eV of the edge.", "Coordinates of k are in the reciprocal axes of the conventional cell.", "The remaining notes are on the crystal's structure and ground state.", "r²SCAN puts Cu's and Ag's filled d levels too high, so such a compound's gap is typically 0.6 to 1.1 eV too narrow, and can close."], "values": {"electron_mass_mₑ": 0.79, "electron_masses_by_direction_mₑ": {"along b": 0.39, "at 14° from [101]": 1.1, "at 27° from c": 2.5}, "electron_density_of_states_mass_mₑ": 1.0, "effective_density_of_conduction_states_at_300_K_per_cm3": 2.6e+19, "conduction_bottom_at": "zone-boundary point k = (0, 0, 0.5)", "distance_to_the_next_conduction_band_eV": 0.52, "hole_mass_mₑ": 0.73, "hole_masses_by_direction_mₑ": {"along b": 0.34, "at 8° from the normal to the ab plane": 1.6, "at 8° from a": 1.9}, "hole_density_of_states_mass_mₑ": 0.99, "effective_density_of_valence_states_at_300_K_per_cm3": 2.5e+19, "valence_top_at": "Γ", "distance_to_the_next_valence_band_eV": 0.07}, "structure": {"cell": {"a": 18.718, "b": 3.78, "c": 6.798, "beta": 97.67}, "sites": [["Cu", "4i", 0.0428, 0, 0.1708], ["Cu", "4i", 0.294, 0, 0.5576], ["Hf", "4i", 0.3556, 0, 0.9584], ["Se", "4i", 0.2466, 0, 0.215], ["S", "4i", 0.0828, 0, 0.8499], ["S", "4i", 0.4147, 0, 0.6624]], "relaxed_in": "r²SCAN", "starting_structure": "a calculated one from the Open Quantum Materials Database"}, "ground_state": {"method": "r²SCAN", "program": "dft", "energy_above_hull_meV_per_atom": 18, "magnetic_order": "none"}, "run_times": {"this_property": ["r²SCAN single point with band energies, 5 runs (12 atoms, 135 k-points): from 17 s (bands at 69 k-points) to 28 s (bands at 320 k-points) on 16 vCPUs, summing to 1.8 min.", "r²SCAN single point with band energies (12 atoms, 135 k-points, bands at 14 k-points): 30 s on 4 vCPUs (AMD EPYC).", "BoltzTraP2, band interpolation and Boltzmann transport (12 atoms, 7 bands, 546 irreducible k-points): 30 s on 4 vCPUs (Intel Xeon).", "Together these used 33 vCPU-minutes."]}}